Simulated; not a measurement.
{"formula": "Rb2OsBrCl6", "space_group": "P-1", "property": "refractive index and optical absorption", "method": {"name": "r²SCAN+rVV10 by independent particles, moved to HSE06's gap, without excitons, local fields, phonons or spin–orbit coupling", "program": "dft", "known_error": "We have no test on magnets, and in our tests on 54 other crystals with direct gaps over 1.2 eV, it missed the refractive index measured below the gap by 3% on average."}, "notes": ["In a magnet one shift for all transitions is crude, and those within an ion's own shell, which colour many such crystals, are missing. If p, d or f levels of Os form a band edge, spin–orbit coupling mixes them, which can brighten a weak or forbidden transition, though not one that parity forbids, and can shrink the spread between polarisations.", "Spin–orbit coupling, which is left out, may change the gap and this spectrum.", "The onsets share the error of HSE06's gap. In our one test on a magnet of a 4d or 5d metal HSE06's gap was about 2 eV wider than the measured one, and in 44 magnetic insulators of 3d metals it missed by 0.7 eV on average.", "The remaining notes are on the crystal's structure and ground state.", "Without a U, the gap in r²SCAN+rVV10 of a compound with moments on an open d shell can be several times too narrow.", "With spin–orbit coupling a gap in r²SCAN+rVV10 is usually too narrow, so it needn't be nearer the real one than the gap without.", "The magnetic orders were compared without spin–orbit coupling, which is strong on Os, and can change which is lowest.", "r²SCAN+rVV10 can choose the wrong magnetic order, or give one to a crystal that really has none."], "values": {"refractive_index_at_long_wavelengths": 2.56, "electronic_permittivity": 6.55, "refractive_index_at_589_nm": 1.45, "refractive_index_at_589_nm_by_polarisation": {"at 25° from a": 1.48, "at 45° from b": 1.48, "at 18° from c": 1.73}, "birefringence_at_long_wavelengths": 0.773, "birefringence_at_589_nm": 0.258, "abbe_number": null, "onset_of_direct_absorption_at_1_per_μm_eV": 0.89, "onset_above_band_gap_eV": 0.0, "onset_of_direct_absorption_at_10_per_μm_eV": 0.93, "direct_absorption_at_589_nm_per_μm": 18, "efficiency_of_an_ideal_solar_cell_0.5_μm_thick_by_direct_absorption_percent": 26.4}, "structure": {"cell": {"a": 5.844, "b": 6.864, "c": 8.141, "alpha": 74.78, "beta": 73.68, "gamma": 75.17}, "sites": [["Rb", "2i", 0.1191, 0.3729, 0.2899], ["Os", "1a", 0, 0, 0], ["Br", "1h", 0.5, 0.5, 0.5], ["Cl", "2i", 0.081, 0.8949, 0.278], ["Cl", "2i", 0.2793, 0.7173, 0.912], ["Cl", "2i", 0.2928, 0.1954, 0.9068]], "relaxed_in": "r²SCAN+rVV10", "starting_structure": "a calculated one from the Alexandria database"}, "ground_state": {"method": "r²SCAN+rVV10", "program": "dft", "energy_above_hull_meV_per_atom": 81, "magnetic_order": "antiferromagnetic"}, "notes_on_the_results": {"notes": ["Every transition is moved up by 0.42 eV, which makes the least direct gap 0.89 eV, as in HSE06. That is also its band gap.", "The transition across r²SCAN+rVV10's least direct gap is weak: its Kane energy 2|p|²/m is 0.08 eV, as a mean over polarisations. No transition at that point up to 3.0 eV higher has a mean Kane energy of 1 eV. But absorption is strong just above that gap, so the transition across the least direct gap doesn't describe the edge.", "Some polarisation reaches 1 per μm at 0.89 eV, and at 1.19 eV all of them do, a spread of 0.30 eV. The first polarisation lies at 46° from c and the last at 30° from b, 83° apart.", "Up to 8 eV, the mean ε₂, smoothed by 0.1 eV, has 5 peaks, of which the lowest in energy and the most prominent are 11 at 1.1 eV, 3.8 at 3.2 eV, 2.2 at 5.5 eV and 3.6 at 7.2 eV.", "Light of 589 nm lies above the direct gap, so the index there is the real part of a complex one, which we haven't tested and which can change fast with the wavelength. The mean index doesn't rise from 656 nm to 486, where it is 2.09 and 2.08, so it has no Abbe number.", "Sunlight (AM1.5G) offers 52.1 mA/cm² above the band gap of 0.89 eV, of which a film 500 nm thick on a mirror, with no reflection at its front, absorbs 47.5. With only the radiative loss of a perfect absorber with that gap, a film's efficiency would be 26.4%."]}, "run_times": {"this_property": ["HSE06 single point with band energies, 2 runs (20 atoms, 18 k-points, bands at 6 k-points, spin-polarised): 40 to 53 s each on 32 vCPUs (Intel Xeon).", "PBEsol+U single point, 5 runs (20 atoms, 6 k-points, spin-polarised): 7 to 9 s each on 4 vCPUs (Intel Xeon), summing to 42 s.", "PBEsol+U search for the lowest filling of the orbitals (20 atoms, 6 k-points, spin-polarised, light settings): 17 s on 4 vCPUs (Intel Xeon).", "r²SCAN+rVV10 single point with independent-particle optics (20 atoms, 72 k-points, 197 bands, k·p interpolation between the k-points, spin-polarised): 3.0 min on 16 vCPUs (Intel Xeon).", "r²SCAN+rVV10 single point with independent-particle optics (20 atoms, 72 k-points, 1 k-point for the optics, 36 empty bands, spin-polarised): 75 s on 16 vCPUs (Intel Xeon).", "Together these used 2.0 vCPU-hours."]}}